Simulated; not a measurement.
{"formula": "PuSb2", "space_group": "Cmce", "property": "relaxed structure and formation energy", "method": {"name": "r²SCAN+rVV10", "program": "dft", "known_error": "On compounds of Pa to Cm in our tests, with or without rVV10, it missed over 50 measured formation enthalpies by 0.07 to 0.08 eV per atom and 147 volumes by 2.2% on average."}, "notes": ["A learned potential took the relaxation's first steps, and DFT finished it. No distortion of lower symmetry was looked for, except any that an order of spins or orbitals brings, so the crystal may be unstable against one.", "The values with spin–orbit coupling rest on a further run, with no atom moved and the spins started along c. All the others leave it out. With Pa to Cm we haven't tested the coupling's effect on the formation energy, which can differ much between functionals.", "The hull is built from a list of measured and predicted phases of these elements, in the same method. Most of those were relaxed by a learned potential and then loosely by DFT, which in a few left the potential's cell as it was.", "In our tests the cohesive energies of Th to Cm missed by up to 1 eV per atom.", "The density takes Pu's mass number as 244.", "The states at the Fermi level are averaged over about 0.1 eV.", "A label such as Sb1 counts that element's sites, in the structure's order.", "A partly filled 5f shell has several states in r²SCAN, and a calculation can end in one that is up to 0.1 eV per atom above the lowest, with another gap and another ranking of the magnetic orders. In our tests, r²SCAN's volumes for metals with moments on plutonium ran from 6% too small to 10% too large.", "The moments on plutonium are the spins alone, without the orbital moment, which opposes the spin and is usually as large or larger. The real moments on plutonium, and their order, may be quite different, and in many such metals they vanish. With five 5f electrons plutonium's real moment is about 1 μB at most, and with six it is zero, so a larger spin here doesn't mean a larger real moment.", "Plutonium has no stable isotope, so this crystal is radioactive.", "DFT can miss strong correlation in the 5f bands of plutonium, so the real states at the Fermi level may be quite different.", "r²SCAN+rVV10 can give a metal moments that are too large, or that the real one lacks, and can choose the wrong order."], "caution": "Some of these results are doubtful; see the notes after them.", "values": {"formation_energy_eV_per_atom": -0.716, "energy_above_hull_meV_per_atom": 0, "cohesive_energy_eV_per_atom": 3.81, "band_gap_eV": 0.0, "states_at_fermi_level_per_eV_per_atom": 0.46, "unenhanced_sommerfeld_coefficient_mJ_per_K2_per_mol_of_atoms": 1.09, "density_g_per_cm3": 9.71, "volume_Å3_per_atom": 27.79, "magnetic_order": "antiferromagnetic", "kind_of_order_is_decided_in_this_method": true, "net_moment_μB_per_formula_unit": 0.0, "formation_energy_with_spin_orbit_eV_per_atom": -0.71, "band_gap_with_spin_orbit_eV": 0.0, "states_at_fermi_level_with_spin_orbit_per_eV_per_atom": 0.52, "dimensions_of_bonding": 3, "is_polar": false, "nearest_neighbours_Å": {"Sb–Sb": 2.87, "Pu–Sb": 3.13}, "neighbours": {"Pu": "9 Sb at 3.13 to 3.34 Å", "Sb1": "4 Sb (2 at 3.05 and 2 at 3.10 Å) and 4 Pu (2 at 3.28 and 2 at 3.33 Å)", "Sb2": "1 Sb at 2.87 Å and 5 Pu at 3.13 to 3.34 Å"}, "lowest_mixture_of_other_formulas": [{"formula": "PuSb", "space_group": "Fm-3m", "share_of_atoms": 0.667, "formation_energy_eV_per_atom": -0.962, "structure_is_from": "the Materials Project"}, {"formula": "Sb", "share_of_atoms": 0.333}], "energy_above_that_mixture_meV_per_atom": -75}, "structure": {"cell": {"a": 6.202, "b": 6.107, "c": 17.607}, "sites": [["Pu", "8f", 0, 0.1389, 0.1087], ["Sb", "8e", 0.25, 0.3796, 0.25], ["Sb", "8f", 0, 0.1424, 0.4351]], "relaxed_in": "r²SCAN+rVV10", "before_relaxation": {"source": "a calculated one from the Materials Project", "left_out_as_compressed": true, "compared_with": "the relaxed cell, which is over 3% larger"}}, "notes_on_the_results": {"notes": ["One compound that might be among its lowest competing phases, Pu₂Sb₅ (structure by analogy, space group P2_1/m, with 28 atoms in its primitive cell), went uncalculated, so the energy above the hull may be too low.", "The formation energy is relative to distorted δ-Pu (not its usual form, antiferromagnetic in r²SCAN+rVV10, unlike the real metal) and rhombohedral Sb.", "Learned potentials relaxed some other structures of this formula and put them higher, and DFT didn't calculate them, so one may still be lower. The nearest are in space groups Pnma and P4/nmm, and are estimated to lie about 25 and 70 meV per atom higher.", "The relaxed crystal is itself among the listed phases, one from the Materials Project, and the Materials Project or the COD lists a sample in its space group."]}, "run_times": {"relaxation_and_ground_state": ["r²SCAN+rVV10 single point (12 atoms, 32 k-points, spin-polarised): 2.3 min on 4 vCPUs (AMD EPYC).", "r²SCAN+rVV10 single point, 15 runs (spin-polarised): from 42 s (24 atoms, 100 k-points, light settings) to 4.6 min (24 atoms, 96 k-points, light settings) on 16 vCPUs (AMD EPYC), summing to 28 min.", "r²SCAN+rVV10 relaxation, 4 runs (spin-polarised): from 4.9 min (12 atoms, 120 k-points, 6 steps) to 6.8 min (24 atoms, 60 k-points, 6 steps) on 16 vCPUs (AMD EPYC), summing to 24 min.", "r²SCAN+rVV10 single point with band energies (24 atoms, 128 k-points, bands at 100 k-points, spin-polarised): 4.5 min on 16 vCPUs (AMD EPYC).", "r²SCAN+rVV10 single point with density of states (24 atoms, 36 k-points, 288-point k-mesh for the density of states, spin-polarised): 99 s on 16 vCPUs (AMD EPYC).", "r²SCAN+rVV10+SOC single point with density of states (24 atoms, 36 k-points, 288-point k-mesh for the density of states): 41 min on 16 vCPUs (AMD EPYC).", "Together these used 26 vCPU-hours."]}}